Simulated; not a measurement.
{"material": "amorphous Ti₃₆Si₃₄Nb₃₀ oxide", "family": "optical oxide films and glasses", "design": {"base": "Nb", "second": "Si", "second_percent": 34, "third": "Ti", "third_percent": 36, "fourth": null, "fourth_percent": 0}, "nominal_atomic_percent": {"Nb": 9.52, "O": 68.25, "Si": 10.79, "Ti": 11.43}, "method": "One cell of this glass, which learned potentials quenched from the melt and DFT then relaxed. One cell's values scatter about the glass's. Springs kept the hot anions from pairing. So fast a quench leaves more disorder than a real glass has, and the composition may really crystallise or unmix. VASP then calculated the cells in r²SCAN+rVV10 at one k-point, without spin. A cell counts as relaxed if no force is over 0.15 eV/Å. A learned potential proposes how the ions follow a strain or a field, and directions in which it slides are pinned. That can leave one cell's modulus a fifth too high. The moduli are Voigt's averages, an upper bound. Neighbours are counted within 1.32 times the cation's usual distance to its three nearest anions, and their means are over the cations. The mean bond length averages each kind of bond's median. The formation energy is from the elements' crystals and molecules, whose runs had their own cutoff and k-meshes, with no correction. The electrons' responses are plain r²SCAN's. The spectrum is of independent electrons on a finer mesh, with the empty bands raised by HSE06's shift. Tauc's line is fitted where α is 30,000 to 200,000 per cm, and no gap is given where it ends well below the cells' lowest transitions. The index is at 633 nm, from ε∞ in a finite field, with that spectrum's dispersion.", "check_against_measurements": {"summary": "Against measurements on dense films and bulk glasses of oxides and oxynitrides, this method's mean error, and its root-mean-square error in a change, were: density 1% low and 5% (45 cases); Young's modulus 18% low and 21% (29 cases); index 1% high and 3% (34 cases); dielectric constant κ 3% low and 37% (76 cases); Tauc gap 13% low and 23% (31 cases, and 1 with no value). Over amorphous materials of all sorts, they were 1% high and 2% for 50 bond lengths, and 1% high and 13% for 53 coordination numbers. No formation energy or thermal conductivity was compared.", "properties": {"density": {"bar": "met", "least_change_taken_as_resolved": "12%"}, "Young's modulus": {"bar": "missed, with an error in a change of 21% (23% among films), against a bar of 11% and 64% for predicting no change", "least_change_taken_as_resolved": "26%"}, "refractive index": {"bar": "missed, with an error in a change of 4.1% among films, against a bar of 3.5% and 19% for predicting no change", "least_change_taken_as_resolved": "7%"}, "dielectric constant κ": {"bar": "missed, with an error in a change of 37% (45% among films), against a bar of 15% and 90% for predicting no change", "least_change_taken_as_resolved": "57%"}, "Tauc gap": {"bar": "missed, with an error in a change of 23%, against a bar of 9% and 39% for predicting no change", "least_change_taken_as_resolved": "26%"}, "mean bond length": {"bar": "missed, with an error in a change of 2.7% among films, against a bar of 2% and 22% for predicting no change", "least_change_taken_as_resolved": "4%"}, "mean coordination number": {"bar": "missed, with an error in a change of 13% (15% among films), against a bar of 10% and 69% for predicting no change", "least_change_taken_as_resolved": "17%"}}}, "atoms_in_the_cell": {"Nb": 10, "O": 71, "Si": 11, "Ti": 12}, "density_g_per_cm3": 3.53, "youngs_modulus_gpa": 74.652, "mean_coordination": 4.879, "mean_bond_length_angstrom": 1.822, "formation_energy_ev_per_atom": -3.019, "bulk_modulus_gpa": 56.488, "shear_modulus_gpa": 29.167, "failures": [], "structure_from_the_learned_potential": {"cubic_cell_side_angstrom": 11.199, "positions_angstrom": {"Nb": [[10.005, 6.319, 3.612], [8.998, 3.82, 10.334], [0.857, 8.518, 4.753], [0.602, 3.069, 7.962], [7.273, 2.723, 5.014], [2.369, 11.102, 8.81], [2.334, 2.146, 5.207], [5.237, 0.274, 6.609], [1.349, 4.575, 10.95], [8.42, 10.468, 7.808]], "O": [[3.946, 5.977, 5.889], [0.296, 9.858, 2.651], [1.022, 2.661, 11.046], [10.594, 4.703, 10.933], [11.159, 7.553, 8.626], [6.349, 9.382, 2.544], [6.152, 6.152, 10.14], [6.629, 10.861, 7.908], [5.656, 2.524, 3.994], [0.775, 6.552, 3.824], [4.116, 11.014, 8.091], [3.448, 4.998, 10.951], [1.527, 7.931, 6.309], [10.677, 8.762, 0.324], [8.594, 2.134, 11.083], [4.061, 1.665, 6.138], [10.003, 0.058, 0.738], [10.191, 7.934, 4.819], [2.698, 9.01, 9.663], [2.303, 9.564, 1.046], [8.0, 7.428, 3.572], [4.542, 3.635, 1.881], [9.244, 6.689, 10.017], [7.407, 10.887, 0.327], [8.917, 0.182, 9.422], [8.905, 6.668, 7.314], [9.651, 0.223, 6.724], [4.875, 7.565, 3.905], [1.734, 0.184, 10.557], [0.37, 10.209, 5.392], [3.098, 5.843, 2.869], [10.453, 2.715, 9.088], [7.117, 4.054, 6.251], [5.764, 5.86, 1.471], [1.587, 4.333, 9.04], [6.46, 6.886, 5.799], [1.967, 1.647, 8.374], [8.959, 9.412, 2.243], [8.942, 5.642, 5.094], [10.346, 1.006, 4.216], [1.272, 10.02, 7.853], [1.529, 4.287, 1.676], [5.535, 5.029, 4.049], [4.953, 10.128, 5.387], [7.52, 7.612, 0.905], [1.759, 1.011, 1.823], [6.883, 1.128, 5.895], [5.658, 3.293, 10.704], [10.704, 4.453, 7.118], [2.324, 0.638, 4.273], [2.135, 3.799, 6.592], [4.673, 10.026, 11.11], [7.963, 4.915, 0.325], [8.375, 4.234, 8.651], [9.286, 2.988, 5.731], [3.229, 3.592, 4.094], [2.662, 6.652, 8.263], [3.859, 7.611, 0.542], [0.642, 1.586, 6.287], [8.092, 9.165, 6.252], [5.681, 1.317, 1.353], [0.918, 3.122, 4.227], [1.133, 6.478, 11.192], [10.552, 4.551, 3.269], [4.161, 10.582, 2.523], [3.504, 1.973, 0.062], [2.575, 9.098, 3.91], [8.382, 2.81, 3.423], [8.883, 8.887, 8.711], [4.53, 4.442, 8.211], [9.913, 6.668, 1.774]], "Si": [[10.831, 0.428, 5.641], [3.368, 9.027, 11.156], [10.328, 9.844, 1.497], [7.687, 8.433, 2.317], [4.737, 3.736, 3.497], [1.972, 1.472, 0.307], [5.198, 6.354, 4.931], [4.87, 2.529, 0.711], [8.728, 0.492, 11.006], [6.934, 6.187, 0.391], [9.524, 7.423, 8.62]], "Ti": [[2.111, 10.561, 2.524], [8.938, 4.682, 6.811], [4.496, 9.32, 3.794], [10.08, 2.825, 4.104], [3.141, 5.171, 7.293], [5.781, 10.71, 1.176], [1.619, 8.111, 8.244], [3.974, 6.009, 1.347], [8.143, 7.531, 5.6], [1.565, 4.746, 3.346], [4.993, 4.766, 9.889], [10.568, 6.969, 0.117]]}}, "structure_relaxed_by_dft": {"cubic_cell_side_angstrom": 11.152, "positions_angstrom": {"Nb": [[9.962, 6.287, 3.616], [8.929, 3.849, 10.332], [0.893, 8.468, 4.746], [0.558, 3.046, 7.858], [7.325, 2.594, 4.954], [2.302, 11.044, 8.807], [2.379, 2.13, 5.213], [5.224, 0.248, 6.631], [1.343, 4.609, 10.804], [8.377, 10.46, 7.772]], "O": [[3.934, 5.942, 5.84], [0.313, 9.807, 2.673], [0.974, 2.759, 0.021], [10.511, 4.712, 10.96], [11.085, 7.471, 8.487], [6.345, 9.398, 2.596], [6.107, 6.203, 10.052], [6.587, 10.877, 7.971], [5.714, 2.45, 3.918], [0.796, 6.521, 3.84], [4.045, 10.938, 8.062], [3.406, 4.957, 10.788], [1.589, 7.891, 6.296], [10.622, 8.748, 0.319], [8.553, 2.146, 11.048], [4.11, 1.682, 6.14], [9.979, 0.089, 0.769], [10.162, 7.87, 4.833], [2.661, 8.965, 9.666], [2.288, 9.608, 1.048], [7.951, 7.403, 3.593], [4.494, 3.607, 1.864], [9.163, 6.665, 9.95], [7.395, 10.83, 0.331], [8.918, 0.2, 9.386], [8.823, 6.624, 7.256], [9.602, 0.247, 6.668], [4.95, 7.548, 3.893], [1.608, 0.259, 10.525], [0.386, 10.153, 5.386], [3.197, 5.839, 3.147], [10.441, 2.746, 9.082], [7.097, 3.915, 6.214], [5.564, 5.825, 1.384], [1.599, 4.306, 8.943], [6.443, 6.804, 5.826], [1.946, 1.623, 8.285], [8.935, 9.374, 2.261], [8.881, 5.573, 5.031], [10.335, 0.976, 4.14], [1.204, 9.956, 7.858], [1.832, 4.641, 1.597], [5.599, 4.974, 4.028], [4.926, 10.046, 5.415], [7.408, 7.585, 0.953], [1.78, 1.053, 1.869], [6.91, 1.0, 5.821], [5.62, 3.307, 10.618], [10.625, 4.435, 7.065], [2.355, 0.599, 4.3], [2.088, 3.808, 6.513], [4.699, 9.805, 11.127], [7.853, 4.924, 0.344], [8.343, 4.221, 8.623], [9.299, 2.96, 5.631], [3.304, 3.522, 4.109], [2.694, 6.62, 8.264], [3.586, 7.462, 0.657], [0.625, 1.597, 6.219], [8.017, 9.158, 6.222], [5.626, 1.305, 1.293], [0.997, 3.079, 4.112], [1.057, 6.507, 10.943], [10.583, 4.539, 3.193], [4.159, 10.561, 2.534], [3.452, 1.978, 0.009], [2.594, 9.034, 3.894], [8.394, 2.736, 3.324], [8.848, 8.87, 8.651], [4.52, 4.406, 8.116], [9.845, 6.673, 1.79]], "Si": [[10.787, 0.419, 5.584], [3.315, 8.916, 0.016], [10.3, 9.819, 1.517], [7.652, 8.415, 2.344], [4.794, 3.681, 3.477], [1.924, 1.514, 0.342], [5.205, 6.299, 4.897], [4.828, 2.527, 0.656], [8.707, 0.504, 10.972], [6.798, 6.185, 0.394], [9.456, 7.392, 8.548]], "Ti": [[2.121, 10.556, 2.559], [8.836, 4.639, 6.761], [4.516, 9.283, 3.796], [10.091, 2.807, 3.989], [3.125, 5.155, 7.247], [5.766, 10.648, 1.18], [1.609, 8.053, 8.231], [3.744, 5.837, 1.428], [8.089, 7.517, 5.588], [1.64, 4.77, 3.366], [4.963, 4.795, 9.797], [10.464, 6.96, 0.108]]}}, "run_times": ["melt and quench on the learned potential PET-MAD-S 1.6 (with VASP's single points, to correct its pressure), 6 runs (101 to 104 atoms): 5,578 to 11,162 s each on 4 vCPUs (AMD EPYC).", "r²SCAN+rVV10 relaxation in VASP, 6 runs (101 to 104 atoms): 428 to 1,501 s each on 16 vCPUs (AMD EPYC, Intel Xeon).", "r²SCAN response to a field in VASP, 4 runs (101 to 104 atoms): 1,386 to 4,418 s each on 16 vCPUs (AMD EPYC, Intel Xeon).", "r²SCAN+rVV10 force constants in VASP, 4 runs (101 to 104 atoms): 600 to 1,003 s each on 16 vCPUs (AMD EPYC, Intel Xeon).", "r²SCAN+rVV10 elastic constants in VASP, 5 runs (101 to 104 atoms): 943 to 1,771 s each on 16 vCPUs (AMD EPYC, Intel Xeon).", "HSE06 levels in VASP, 4 runs (101 to 104 atoms): 236 to 378 s each on 16 vCPUs (AMD EPYC, Intel Xeon).", "r²SCAN optical spectrum in VASP, 4 runs (101 to 104 atoms): 676 to 1,191 s each on 16 vCPUs (AMD EPYC, Intel Xeon).", "r²SCAN+rVV10 elastic constants in VASP, with no result: 983 s on 16 vCPUs (AMD EPYC).", "r²SCAN response to a field in VASP (again, by damped steps, as the Born charges had missed their sum rule) (104 atoms): 2,676 s on 16 vCPUs (Intel Xeon)."]}